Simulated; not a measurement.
{"formula": "LaCo4B", "space_group": "P6/mmm", "property": "plasma frequency and Fermi velocity", "method": {"name": "r²SCAN", "program": "The DFT code and BoltzTraP2 26.3.1", "known_error": "In our tests on 28 metals, its plasma frequencies missed the measured ones by 13% in the median and were mostly too high, most of all in the magnets Fe and FeSn, at 1.7 and 2.6 times the measured."}, "notes": ["BoltzTraP2 interpolated the bands from 596 irreducible k-points. The sums over the Fermi surface are at 300 K, without spin–orbit coupling. The plasma frequency is Drude's, unscreened. All electrons are taken to have one mean free path λ, which isn't calculated. Correlations that make electrons heavier are left out.", "These are the figures of the magnetic order that is given, and can change much with that order.", "The remaining notes are on the crystal's structure and ground state.", "r²SCAN puts the magnetic metals Cr, Fe and Co too low in energy beside many of their compounds, so one that has been made can seem unstable, most of all where that element is among its competing phases.", "r²SCAN can give a metal moments that are too large, or that the real one lacks, and can choose the wrong order."], "caution": "The crystal's structure or ground state is in some doubt; see the notes after the results.", "structure": {"cell": {"a": 5.16, "c": 6.766}, "sites": [["La", "1a", 0, 0, 0], ["La", "1b", 0, 0, 0.5], ["Co", "2c", "1/3", "2/3", 0], ["Co", "6i", 0.5, 0, 0.2888], ["B", "2d", "1/3", "2/3", 0.5]], "relaxed_in": "r²SCAN", "starting_structure": "a calculated one from the Materials Project"}, "values": {"plasma_frequency_eV": 3.04, "rms_fermi_velocity_1e5_m_per_s": 2.91, "resistivity_times_mean_free_path_1e-16_ohm_m2": 18.5, "lowest_plasma_frequency_eV": 2.55, "highest_plasma_frequency_eV": 3.83, "resistivity_times_mean_free_path_along_best_axis_1e-16_ohm_m2": 15.4, "resistivity_times_mean_free_path_along_worst_axis_1e-16_ohm_m2": 20.6, "spin_polarisation_of_current_percent": 37}, "ground_state": {"method": "r²SCAN", "program": "dft", "energy_above_hull_meV_per_atom": 96, "magnetic_order": "ferromagnetic"}, "notes_on_the_results": {"notes": ["The plasma frequency is 2.55 eV in the ab plane and 3.83 along c, with a root mean square of 3.04.", "The resistivity times λ is 20.6 × 10⁻¹⁶ Ω m² in the ab plane and 15.4 along c, with a harmonic mean of 18.5.", "The mean plasma frequency is 2.52 eV for the majority spin and 1.70 eV for the minority spin, which add in squares. In these sums the two spins have 0.16 and 0.38 states per eV and atom, with root-mean-square velocities of 4.41 and 1.95 × 10⁵ m/s. With one relaxation time, the current's spin polarisation is 37%, in favour of the majority spin.", "The remaining notes are on the crystal's structure and ground state.", "A distortion to a lower symmetry strains the crystal by up to 1.4% and shifts atoms by up to 0.03 Å, which is averaged out in the structure that is given."]}, "run_times": {"this_property": ["r²SCAN single point with band energies, 6 runs (12 atoms, 800 k-points, spin-polarised): from 32 s (bands at 90 k-points) to 56 s (bands at 231 k-points) on 16 vCPUs (AMD EPYC), summing to 4.0 min.", "BoltzTraP2, band interpolation and Boltzmann transport, 3 runs (12 atoms, 19 bands): from 6 s (90 irreducible k-points) to 13 s (596 irreducible k-points) on 4 vCPUs (AMD EPYC), summing to 26 s.", "Together these used 67 vCPU-minutes."]}}